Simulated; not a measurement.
{"formula": "ZnMo2O7", "space_group": "P2_1", "property": "point defect", "of": {"defect": "interstitial Zn"}, "method": {"name": "r²SCAN supercell at one k-point, searched from several starting structures in PBEsol, corrected for its size, and set against HSE06's band edges", "program": "VASP 6.6.1, with our DFT code for the band edges and the permittivity, and pydefect 0.10.1 for the correction"}, "notes": ["Charges from +2 to −2 were calculated, in a supercell of 60 atoms whose images lie 9.8 Å apart. There, at one mean-value k-point, away from Γ, VASP relaxed eleven defect structures with PBEsol, and then, with r²SCAN, the best at each charge that the defect held. A relaxation stops, often at its first step in the second functional, once it is predicted to gain under 4 meV more in the first or 8 meV in the second, and that gain is counted. One that runs out of steps may have up to 50 meV left. The size correction (after Kumagai and Oba) uses a static permittivity of 6.3 to 8.3 by axis.", "Each charge's spin was chosen at a k-point that splits degenerate levels, and in PBEsol unless another came close there, so a higher one may be the true one. Only its likeliest places were calculated, so a lower one may have been missed. Only the nearest neighbours are listed, so longer bonds may be left out.", "The remaining notes are on the crystal's structure and ground state.", "In a wide-gap oxide of Ti, V, Nb, Ta, Mo or W, the gap in r²SCAN is typically 0 to 15% below the measured edge of absorption, by our tests."], "caution": "Some of these results are doubtful; see the notes after them.", "structure": {"cell": {"a": 5.303, "b": 8.843, "c": 7.757, "beta": 84.76}, "sites": [["Zn", "2a", 0.148, 0, 0.3988], ["Mo", "2a", 0.3249, 0.4749, 0.8893], ["Mo", "2a", 0.3853, 0.6155, 0.3385], ["O", "2a", 0.0248, 0.5058, 0.8195], ["O", "2a", 0.1965, 0.4894, 0.4658], ["O", "2a", 0.2543, 0.7882, 0.409], ["O", "2a", 0.3099, 0.0889, 0.5983], ["O", "2a", 0.4023, 0.2853, 0.8654], ["O", "2a", 0.3266, 0.5333, 0.1191], ["O", "2a", 0.4558, 0.0772, 0.244]], "relaxed_in": "r²SCAN", "starting_structure": "a calculated one from the Alexandria database"}, "values": {"stable_charges": null, "transition_levels": null, "formation_energy_with_fermi_level_at_valence_band_top_eV": null, "formation_energy_with_fermi_level_in_mid_gap_eV": null}, "ground_state": {"method": "r²SCAN", "program": "our DFT code", "energy_above_hull_meV_per_atom": 52, "magnetic_order": "none"}, "notes_on_the_results": {"notes": ["The band edges are HSE06's, by our DFT code, 4.9 eV apart. Aligned by the mean electrostatic potential, HSE06's valence-band top lies 0.84 eV below r²SCAN's, and its conduction-band bottom 0.35 eV above r²SCAN's, whose gap is 3.66 eV with the supercell's settings. Unless it is said below, a deep level stays put while those edges move, so its depth changes by that edge's shift.", "The defect's levels aren't settled, since the perfect crystal itself may gain by the distortion that the defect sets off.", "What follows is what came out all the same, and none of it is settled. As the Fermi level rises through the gap, the defect's charge goes from +2 to +1, then −1. (+2/+1) lies 3.17 eV above the valence-band top and 1.69 eV below the conduction-band bottom. (+1/−1) lies 4.26 eV above the valence-band top and 0.60 eV below the conduction-band bottom. It takes more than one electron at once, but there the charge 0 lies 0.05 eV higher, so near that a negative U isn't shown.", "At a charge of +2, it has 4 O at 1.86 to 2.06 Å, and 2 O atoms have moved 2.4 to 2.5 Å towards it. At a charge of +1, with one unpaired electron and 82% of the atoms' spin on one Mo, it has 3 O at 1.86 to 2.09 Å, and 2 O atoms have moved 2.5 Å towards it. At a charge of −1, with one unpaired electron and 71% of the atoms' spin on one Mo, it has 2 O at 1.95 to 2.20 Å.", "Formation energy, not settled: 0.87 eV with the Fermi level in mid-gap (−3.99 eV at the valence-band top and 2.84 eV at the conduction-band bottom), under the conditions of growth that favour the defect most, with a chemical potential, counted from the element at 0 K, of −2.40 eV for Zn, in equilibrium with solid MoO₃ from the Materials Project, solid ZnMoO₄ from the Materials Project and solid Mo₉O₂₆ from the Materials Project. Under the conditions that favour it least, it costs 0.12 eV more. Where the energy is below zero, the defect would form until it had moved the Fermi level. These energies put the crystal 52 meV per atom above its competing phases of other formulas, so it is taken as level with them, which narrows the chemical potentials' range or fixes them.", "At a charge of +1 the defect can capture a hole from the valence-band top, which frees 3.17 eV. Its luminescence isn't settled, since its levels aren't, so these numbers are only for information. The atoms then move, by 6.6 amu^½ Å in mass-weighted distance, and give 0.89 eV to phonons, so the emission peaks at 2.28 eV. Of that relaxation, 0.29 eV is the correction for the cell's size, mostly for the ions' polarisation beyond it. The motion and its forces are only those within the cell. By the forces that set off that motion, the phonons' mean energy is 77 meV, and so the Huang–Rhys factor is 12. That makes the band 0.61 eV wide at half its height in the cold, and 0.65 eV at 300 K. The two states' parabolas cross 1.5 eV up, which is the classical barrier to capture without light. Any error in HSE06's gap passes into these energies.", "The remaining notes are on the crystal's structure and ground state.", "The crystal's relaxation moved far from the starting structure."], "on_the_method": {"known_error": "This sort of defect wasn't checked systematically, but donors' levels deeper than 0.1 eV were 0.4 eV from measured ones on average, and anion vacancies' 0.6 eV; formation energies were 0.5 eV off for Schottky and Frenkel pairs, nearly all in halides, and a like calculation of neutral oxygen vacancies was 0.8 eV off."}}, "run_times": {"this_property": ["Our DFT code, r²SCAN single point (20 atoms, 36 k-points): 18 s on 4 vCPUs (AMD EPYC).", "Our DFT code, HSE06 single point with band energies (20 atoms, 20 k-points, bands at 4 k-points): 2.8 min on 16 vCPUs (Intel Xeon).", "Our DFT code, r²SCAN single point with band energies (20 atoms, 60 k-points, bands at 4 k-points): 26 s on 4 vCPUs (AMD EPYC).", "Our DFT code, r²SCAN DFPT Γ-point phonons, permittivity and Born charges with their ground state (20 atoms, 36 k-points, further k-points of its own for the field's response): 78 s on 16 vCPUs (AMD EPYC).", "pydefect, finite-size charge corrections, 15 runs: 2 s each on 4 vCPUs, summing to 30 s.", "Its runs, timed or not, include those on the perfect crystal, and any on an element, but not those behind its hull of competing phases."]}}